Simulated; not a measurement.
{"formula": "C6H9ClN2O2", "space_group": "C2/c", "property": "relaxed structure and formation energy", "method": {"name": "r²SCAN+rVV10", "program": "dft", "known_error": "On molecular and organic crystals with hydrogen in our tests, none with a Hubbard U, it put 14 formation energies 0.1 eV per atom below their measured enthalpies, and made volumes 5% too small, on average. Its competing phases and elements may have used any of our builds. Put on one zero, their energies agreed within 0.13 meV per atom in nine of ten, but about one magnetic run in fifty ended in another state."}, "notes": ["The hull is built from a list of measured and predicted phases of these elements, in the same method. Most of those were relaxed by a learned potential and then loosely by DFT, which in a few left the potential's cell as it was.", "The formation energy leaves out zero-point energy, which matters with so much hydrogen, and in our tests those of compounds rich in N–H bonds lay 0.06 to 0.19 eV per atom below their measured enthalpies.", "The cohesive energy is relative to free atoms, and not to free molecules.", "An organic compound can lie far above the hull and still keep, since its bonds change only over high barriers.", "The groups are judged by their atoms' distances, and leave out bonds to metals.", "A label such as C1 counts that element's sites, in the structure's order.", "The formation energy is relative to graphite, H₂ molecules, O₂ molecules, N₂ molecules and Cl₂ molecules.", "In a crystal of molecules, the gap in r²SCAN+rVV10 was typically 35 to 45% narrower than by G₀W₀ in our tests."], "values": {"formation_energy_eV_per_atom": -0.3, "energy_above_hull_meV_per_atom": 275, "cohesive_energy_eV_per_atom": 4.49, "band_gap_eV": 4.46, "gap_is_direct": false, "least_direct_gap_eV": 4.48, "density_g_per_cm3": 1.67, "volume_Å3_per_atom": 8.79, "magnetic_order": "none", "covalent_groups_of_non_metals_per_formula_unit": {"C6H9N2O2": 1}, "dimensions_of_bonding": 0, "is_polar": false, "nearest_neighbours_Å": {"H–O": 1.0, "H–N": 1.04, "C–H": 1.09, "C–N": 1.32, "C–O": 1.32, "C–C": 1.35, "H–Cl": 1.99}, "neighbours": {"C1": "1 N at 1.32 Å, 1 O at 1.32 Å and 1 C at 1.42 Å", "C2": "1 O at 1.34 Å and 2 C at 1.35 and 1.48 Å", "C3": "3 C (1 at 1.35, 1 at 1.42 and 1 at 1.49 Å)", "C4 and C6": "2 H at 1.09 Å (109 to 110° apart), 1 C at 1.48 to 1.53 Å and 1 N at 1.49 to 1.50 Å (C–C–N 107 to 112°)", "C5": "2 H at 1.09 and 1.10 Å (107° apart) and 2 C at 1.49 and 1.53 Å (C–C–C 109°)", "H1, H2, H4, H5, H7 and H9": "1 C at 1.09 to 1.10 Å", "H3": "1 O at 1.00 Å, facing 1 Cl at 1.99 Å (O–H···Cl 168°)", "H6 and H8": "1 N at 1.04 to 1.05 Å, facing 1 Cl at 2.03 to 2.16 Å (N–H···Cl 154 to 175°)", "O1": "1 H at 1.00 Å and 1 C at 1.32 Å", "O2": "1 C at 1.34 Å and 1 N at 1.42 Å (C–O–N 108°)", "N1": "1 C at 1.32 Å and 1 O at 1.42 Å (C–N–O 105°)", "N2": "2 H at 1.04 and 1.05 Å (107° apart) and 2 C at 1.49 and 1.50 Å (C–N–C 113°)", "Cl": "2 H at 1.99 and 2.03 Å (114° apart)"}, "lowest_mixture_of_other_formulas": [{"formula": "(NH4)2CO3·H2O", "space_group": "Pnma", "share_of_atoms": 0.425, "formation_energy_eV_per_atom": -0.855, "structure_is_from": "OQMD"}, {"formula": "NH4Cl", "space_group": "P-43m", "share_of_atoms": 0.3, "formation_energy_eV_per_atom": -0.706, "structure_is_from": "the Materials Project"}, {"formula": "C", "share_of_atoms": 0.275}], "energy_above_that_mixture_meV_per_atom": 275}, "measured": ["Measured at 220 K: a = 21.625 Å, b = 6.578 Å, c = 13.149 Å and β = 127.87° (Acta Crystallographica C, 2013; COD 2019268). The relaxed volume is 4.8% smaller. In the measured cell, the relaxed fractional coordinates put every atom but H within 0.10 Å of its measured place, and every H within 0.26 Å. A measured place of H is often rough, above all where it was found with X-rays, which hardly see H and put it too near the atom that it is bonded to.", "The calculation began from the structure of COD 2019267 (Acta Crystallographica C, 2013, doi:10.1107/S0108270113025961).", "Measured: volume 9.23 Å³/atom (220 K, diffraction)."], "structure": {"cell": {"a": 21.05, "b": 6.462, "c": 12.759, "beta": 125.91}, "sites": [["C", "8f", 0.0288, 0.096, 0.1531], ["C", "8f", 0.0291, 0.3948, 0.4058], ["C", "8f", 0.0466, 0.1911, 0.4202], ["C", "8f", 0.0859, 0.4324, 0.9637], ["C", "8f", 0.1283, 0.11, 0.4989], ["C", "8f", 0.1851, 0.2888, 0.5353], ["H", "8f", 0.0686, 0.3107, 0.001], ["H", "8f", 0.0951, 0.3651, 0.8948], ["H", "8f", 0.0971, 0.1446, 0.7233], ["H", "8f", 0.1377, 0.0029, 0.9453], ["H", "8f", 0.142, 0.0317, 0.5861], ["H", "8f", 0.1609, 0.4417, 0.6512], ["H", "8f", 0.1851, 0.3344, 0.453], ["H", "8f", 0.2064, 0.4111, 0.1058], ["H", "8f", 0.2444, 0.2495, 0.6176], ["O", "8f", 0.0401, 0.1065, 0.6683], ["O", "8f", 0.0486, 0.4278, 0.168], ["N", "8f", 0.0866, 0.2318, 0.2062], ["N", "8f", 0.1619, 0.4785, 0.5727], ["Cl", "8f", 0.2014, 0.2825, 0.8285]], "relaxed_in": "r²SCAN+rVV10", "before_relaxation": {"source": "a measured one from the Crystallography Open Database", "space_group": "P-1", "cell": {"a": 6.678, "b": 10.877, "c": 11.228, "alpha": 100.67, "beta": 101.05, "gamma": 101.92}, "sites": [["C", "2i", 0.0092, 0.4973, 0.2631], ["C", "2i", 0.0135, 0.6471, 0.0988], ["C", "2i", 0.0507, 0.9163, 0.3435], ["C", "2i", 0.0766, 0.4254, 0.8225], ["C", "2i", 0.1118, 0.0234, 0.7128], ["C", "2i", 0.145, 0.5329, 0.657], ["C", "2i", 0.1469, 0.038, 0.1607], ["C", "2i", 0.2423, 0.9262, 0.324], ["C", "2i", 0.2727, 0.4135, 0.842], ["C", "2i", 0.3285, 0.004, 0.2398], ["C", "2i", 0.3303, 0.8513, 0.4015], ["C", "2i", 0.4421, 0.4718, 0.7857], ["H", "2i", 0.0257, 0.4178, 0.2149], ["H", "2i", 0.0685, 0.9631, 0.0945], ["H", "2i", 0.075, 0.1486, 0.3042], ["H", "2i", 0.097, 0.887, 0.807], ["H", "2i", 0.1137, 0.601, 0.6174], ["H", "2i", 0.1281, 0.4567, 0.5917], ["H", "2i", 0.146, 0.5463, 0.3155], ["H", "2i", 0.1796, 0.9875, 0.6505], ["H", "2i", 0.2017, 0.1066, 0.1225], ["H", "2i", 0.2184, 0.0866, 0.7794], ["H", "2i", 0.229, 0.709, 0.042], ["H", "2i", 0.376, 0.643, 0.7954], ["H", "2i", 0.3968, 0.9543, 0.1868], ["H", "2i", 0.4267, 0.4912, 0.1512], ["H", "2i", 0.4317, 0.0822, 0.289], ["H", "2i", 0.444, 0.208, 0.5414], ["H", "2i", 0.456, 0.605, 0.685], ["H", "2i", 0.4647, 0.4072, 0.7211], ["O", "2i", 0.0124, 0.8419, 0.4249], ["O", "2i", 0.2123, 0.6616, 0.091], ["O", "2i", 0.3119, 0.34, 0.9247], ["O", "2i", 0.4758, 0.1641, 0.5906], ["N", "2i", 0.0025, 0.0807, 0.2371], ["N", "2i", 0.1203, 0.3001, 0.9626], ["N", "2i", 0.2002, 0.7999, 0.4627], ["N", "2i", 0.3674, 0.5744, 0.732], ["Cl", "2i", 0.32, 0.3251, 0.4208], ["Cl", "2i", 0.3457, 0.8223, 0.9156]]}}, "notes_on_the_results": {"notes": ["DFT reaches this structure both by itself and after a learned potential has taken the relaxation's first steps. No distortion of lower symmetry was looked for, except any that an order of spins or orbitals brings, so the crystal may be unstable against one.", "Its volume ends 8% smaller than in the measured structure from which it began. The calculation leaves out thermal and zero-point expansion.", "The crystal's relaxation began in space group P-1 with 80 atoms in the primitive cell, and ended within 0.03 Å of the higher symmetry of space group C2/c.", "The strongest bonds, judged by their lengths, form separate C₆H₉O₂N₂ groups and single Cl atoms, and the shortest contact between those is H–Cl at 1.99 Å. Between atoms other than H it is O–Cl at 2.98 Å.", "Another structure of this formula, a measured one (COD 7214292) in space group Pca2_1, made of separate Cl and C₆H₉O₂N₂ groups whose atoms are bonded differently, lies 65 meV per atom below the crystal. That structure has a formation energy of −0.366 eV per atom and 9.7 Å³ per atom, and is listed with 80 atoms in its primitive cell. On its own mesh of k-points, that structure's gap is 4.6 eV in r²SCAN+rVV10.", "No moments survive from a start with parallel spins.", "The band gap is indirect, from the zone-boundary point k = (1, 0, 0) to the zone-boundary point k = (0.5, 0.5, 0). The least direct gap lies at the zone-boundary point k = (0.5, 0.5, 0). Here k is in the reciprocal axes of the conventional cell."]}, "run_times": {"relaxation_and_ground_state": ["The learned potential PET-MAD, first guess at the structure, which DFT may not use (80 atoms): 41 s on 4 vCPUs (Intel Xeon).", "r²SCAN+rVV10 single point, 2 runs (80 atoms, 16 k-points, spin-polarised): 15 to 17 s each on 16 vCPUs (AMD EPYC).", "r²SCAN+rVV10 relaxation, 5 runs (80 atoms): from 12 s (12 k-points, 5 steps) to 33 s (16 k-points, 15 steps) on 16 vCPUs, summing to 2.1 min.", "r²SCAN+rVV10 single point with band energies, 2 runs (80 atoms, 16 k-points): 18 s (bands at 36 k-points) and 30 s (bands at 78 k-points) on 16 vCPUs (AMD EPYC).", "Together these used 57 vCPU-minutes."]}}